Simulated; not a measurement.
{"material": "amorphous SiO₂/largely crystalline HfO₂ with an oxide layer of 75% Gd and 25% Dy", "family": "dipole layers between amorphous silica and largely crystalline hafnia", "design": {"dopant": "Dy", "codopant": "Gd", "share": 75}, "added_cations_1e14_per_cm2": {"Dy": 1.81, "Gd": 5.44}, "method": "Learned potentials made this structure. NEP89 quenched the two films, and PET-MAD relaxed them, and then, with every mass set to 25 u, melted the middle of the stack at 5000 K, held it at 3200 K for 4.5 ps, cooled it to 1400 K in 9 ps and then to 100 K, and relaxed it. r²SCAN in VASP at 420 eV (PAW, Γ point, dipole correction) then relaxed it for up to 12 steps, towards 0.12 eV/Å. Atoms tagged 0 stayed where the potentials put them, and those tagged 2 moved as one body. A threshold shift is the vacuum step of a blank, which is the same stack with a layer of HfO₂, less this stack's. The learned potential is poor for open 4f shells, so it melted Y in place of Dy, and only the DFT relaxation tells the two apart. There Dy is trivalent, with its 4f electrons held in the core, so their levels are left out of the gap. The learned potential is poor for open 4f shells, so it melted Y in place of Gd, and only the DFT relaxation tells the two apart. There Gd is trivalent, with its 4f electrons held in the core, so their levels are left out of the gap. Our DFT code has no PAW file of Eu, Gd or Yb with 4f in the core, so VASP calculated these cells. The undoped ones are our DFT code's.", "check_against_measurements": "This method missed its check: for six elements, differences between mean shifts were 0.32 V off, where 0.25 was allowed and predicting no change gives 0.44. That supports a large change's direction, and not its size. The other quantities are unchecked. Measured with Dy alone, in other stacks: about −0.25 V from a 1 nm cap, of which an unknown share reached the interface (Van Elshocht et al., Journal of Vacuum Science and Technology B 27, 209, 2009). Measured with Gd alone, in other stacks: about −0.35 V from a cap of unknown dose, though +0.11 V without the gate's silicon overlayer (Caraveo-Frescas et al., Applied Physics Letters, 2012).", "limits": "There is no silicon channel, gate metal or fixed charge, and the layer was put at the interface by hand. The potentials have no explicit long-range electrostatics. PET-MAD's energies favour large dipoles more than r²SCAN's do, so it probably exaggerates differences between layers. The slab's free faces can set its gap. The melt's height is fixed by an assumed volume for each oxide, which the added thickness mostly repeats.", "note": "This is one small glass. Its step scatters from glass to glass by 0.6 to 1.2 V, depending on the layer, so only the mean of many is a prediction. A state's shares are of its weight inside VASP's PAW spheres, and another division would give other shares.", "caution": "Some of these results are doubtful; see the notes after them.", "zero_of_the_shifts": "The blank only adds HfO₂ to HfO₂, which should shift nothing, yet its vacuum step lies 0.26 ± 0.05 V from that of the stack with no layer, for an unknown cause. So the zero of these shifts is unsure by about that much, and those from the blank were mostly more negative than the measured ones.", "threshold_shift_of_all_cells_V": {"mean": -0.475, "standard_error": 0.069, "cells": 128, "mean_from_the_stack_with_no_layer": -0.21}, "r2SCAN": {"vacuum_step_hafnia_less_silica_eV": -0.054, "slab_gap_eV": 4.079, "highest_filled_state_shares": {"Si": 0.0, "O": 0.94, "Hf": 0.05, "Gd": 0.01, "Dy": 0.0}, "lowest_empty_state_shares": {"Si": 0.26, "O": 0.46, "Hf": 0.02, "Gd": 0.19, "Dy": 0.07}, "threshold_shift_V": -1.778, "largest_force_left_eV_per_angstrom": 0.108, "dopants": {"Dy": {"effective_coordination_number": 5.31, "oxygen_bond_angstrom": 2.249, "share_of_its_oxygens_on_Si": 0.22, "share_of_its_oxygens_on_Hf": 0.56}, "Gd": {"effective_coordination_number": 5.14, "oxygen_bond_angstrom": 2.265, "share_of_its_oxygens_on_Si": 0.48, "share_of_its_oxygens_on_Hf": 0.55}}, "Si_O_Si_bridges": 41, "oxygens_on_one_Si": 14, "O_O_bonds": 0}, "structure_from_the_learned_potentials": {"cell_angstrom": [10.5, 10.5, 29.0], "elements": "Si O O O O Si O Si O O O O O O O O Si O O O O Si Si O Si Si Si Si O O O O O O O O O Si O O O Si Si O O O Si O Si Si Si Si O O Si O O O O O O O Si Si O O Si Si O Si O O Hf O O O Hf O O Hf O Hf Hf Hf O O O Hf Hf Hf O O O O O O O O O O O Hf O Hf Hf O O O Hf Hf O Hf O Hf O O O O O Hf Hf O O O O O Hf O O O O Hf Hf O Hf O O O O O O O Hf Hf Gd Gd Dy Gd Dy O Gd O O O O Gd O O O O O O O Gd", "tags": "11111001100110100000000001110111011111111100100110011011011010110000000121211111112121121212121212212222112111111121222221222111221221112222122211111111111111111111", "positions_angstrom": [[2.49, 0.049, 10.954], [4.154, 4.218, 9.856], [6.884, 1.682, 12.751], [4.072, 0.143, 10.29], [8.824, 6.431, 16.683], [8.188, 0.898, 6.652], [1.486, 5.811, 5.003], [5.932, 8.503, 15.18], [9.944, 7.449, 14.568], [5.612, 6.841, 7.0], [10.018, 4.666, 8.262], [0.262, 3.608, 11.321], [8.514, 7.307, 12.297], [2.063, 1.444, 7.623], [8.793, 9.018, 10.187], [3.98, 1.221, 5.674], [5.26, 0.381, 6.245], [0.76, 6.857, 7.318], [5.217, 0.581, 7.846], [10.128, 4.132, 5.756], [8.543, 2.496, 6.979], [6.962, 6.324, 7.798], [1.515, 7.2, 5.912], [6.756, 0.891, 5.84], [4.861, 9.972, 8.954], [3.064, 5.333, 10.415], [0.207, 2.019, 11.043], [8.309, 0.888, 12.925], [9.312, 0.175, 5.678], [7.39, 7.814, 15.093], [0.25, 5.987, 12.568], [4.278, 6.448, 10.598], [3.102, 7.544, 6.126], [10.421, 9.154, 12.289], [6.151, 4.709, 11.658], [2.817, 9.711, 12.275], [6.263, 9.47, 9.631], [1.014, 4.56, 12.436], [1.662, 10.15, 9.643], [0.048, 1.651, 9.441], [6.471, 5.571, 9.151], [8.853, 7.812, 15.812], [1.259, 4.335, 5.717], [4.125, 8.691, 8.261], [1.764, 5.708, 9.513], [7.865, 5.227, 6.933], [2.407, 1.551, 5.993], [2.491, 4.887, 11.86], [9.389, 6.419, 13.344], [0.943, 5.465, 8.14], [9.067, 4.085, 7.011], [7.749, 9.154, 8.976], [9.161, 9.319, 16.361], [0.387, 9.993, 7.542], [8.956, 8.813, 11.795], [8.766, 1.029, 14.445], [1.448, 0.438, 5.297], [9.45, 1.457, 11.886], [5.38, 8.868, 13.737], [7.754, 7.709, 8.231], [1.694, 1.415, 11.51], [8.077, 10.421, 7.997], [5.418, 5.227, 10.341], [3.466, 7.692, 16.478], [0.643, 8.482, 5.36], [5.111, 9.277, 5.921], [0.287, 9.986, 5.919], [4.492, 8.036, 6.804], [2.027, 2.975, 5.259], [0.948, 0.635, 8.543], [1.867, 4.512, 7.22], [1.098, 3.845, 13.864], [8.466, 9.683, 22.458], [8.737, 6.101, 20.362], [4.585, 9.676, 23.945], [6.102, 1.304, 18.002], [10.05, 0.852, 19.839], [8.776, 0.938, 18.211], [3.559, 2.66, 20.359], [2.126, 6.116, 18.668], [6.206, 7.684, 18.209], [4.951, 7.929, 19.815], [0.632, 0.921, 23.555], [2.163, 9.686, 18.688], [7.351, 0.934, 22.175], [8.682, 7.934, 18.636], [0.655, 2.565, 16.387], [5.883, 0.929, 23.569], [7.55, 6.233, 18.684], [3.223, 6.167, 22.464], [3.432, 9.621, 20.282], [1.776, 9.669, 23.983], [6.024, 6.116, 20.131], [4.586, 6.17, 23.946], [2.804, 6.208, 16.618], [1.778, 6.166, 23.983], [6.18, 4.496, 18.043], [7.031, 6.182, 23.997], [1.781, 2.668, 23.982], [1.102, 7.907, 18.395], [4.636, 4.426, 21.981], [0.634, 7.92, 23.56], [4.632, 0.924, 21.983], [0.633, 4.419, 23.559], [1.995, 2.592, 18.014], [3.625, 8.136, 18.09], [4.589, 2.678, 23.938], [5.726, 3.521, 15.128], [7.554, 2.71, 18.475], [10.132, 7.956, 19.924], [0.833, 0.63, 18.003], [4.818, 1.051, 19.798], [4.081, 1.135, 14.064], [10.154, 4.371, 19.88], [9.878, 0.933, 21.971], [6.086, 2.738, 20.017], [9.883, 7.928, 21.976], [4.636, 7.919, 21.986], [9.836, 9.683, 23.929], [5.882, 4.429, 23.571], [8.469, 6.182, 22.464], [8.767, 9.772, 20.35], [7.354, 7.931, 22.178], [7.032, 2.68, 23.991], [7.028, 9.68, 23.988], [0.773, 2.622, 19.718], [4.88, 4.367, 19.901], [5.892, 9.757, 19.851], [2.105, 0.919, 22.167], [9.837, 6.177, 23.937], [8.748, 2.639, 20.247], [8.467, 2.683, 22.46], [3.222, 9.67, 22.466], [2.613, 8.77, 15.708], [9.768, 0.943, 16.225], [0.788, 9.719, 20.155], [9.88, 4.431, 21.975], [2.109, 7.918, 22.174], [7.353, 4.436, 22.18], [2.105, 4.418, 22.169], [3.472, 6.284, 20.216], [9.839, 2.679, 23.931], [5.884, 7.926, 23.573], [3.221, 2.671, 22.461], [5.124, 0.017, 12.566], [1.32, 9.071, 13.911], [2.106, 2.081, 14.579], [4.573, 4.729, 16.5], [5.152, 1.436, 15.953], [3.381, 0.919, 18.283], [6.924, 3.819, 13.396], [8.682, 5.113, 13.999], [0.819, 0.376, 14.898], [8.77, 4.453, 18.387], [7.868, 9.878, 12.456], [9.759, 4.403, 16.288], [3.446, 4.356, 18.419], [3.336, 2.786, 16.314], [5.98, 9.8, 16.161], [8.462, 2.688, 16.482], [0.885, 4.585, 18.045], [4.919, 7.299, 15.802], [0.732, 6.096, 20.142], [7.329, 9.65, 18.195]]}, "structure_after_r2SCAN": {"cell_angstrom": [10.5, 10.5, 29.0], "elements": "Si O O O O Si O Si O O O O O O O O Si O O O O Si Si O Si Si Si Si O O O O O O O O O Si O O O Si Si O O O Si O Si Si Si Si O O Si O O O O O O O Si Si O O Si Si O Si O O Hf O O O Hf O O Hf O Hf Hf Hf O O O Hf Hf Hf O O O O O O O O O O O Hf O Hf Hf O O O Hf Hf O Hf O Hf O O O O O Hf Hf O O O O O Hf O O O O Hf Hf O Hf O O O O O O O Hf Hf Gd Gd Dy Gd Dy O Gd O O O O Gd O O O O O O O Gd", "tags": "11111001100110100000000001110111011111111100100110011011011010110000000121211111112121121212121212212222112111111121222221222111221221112222122211111111111111111111", "positions_angstrom": [[2.505, 0.058, 10.92], [4.237, 4.181, 9.756], [7.001, 1.618, 12.589], [4.06, 0.18, 10.217], [9.007, 6.458, 16.395], [8.188, 0.898, 6.652], [1.486, 5.811, 5.003], [6.157, 8.519, 14.9], [10.173, 7.437, 14.337], [5.612, 6.841, 7.0], [10.018, 4.666, 8.262], [0.29, 3.636, 11.233], [8.693, 7.301, 12.078], [2.063, 1.444, 7.623], [8.902, 9.062, 10.07], [3.98, 1.221, 5.674], [5.26, 0.381, 6.245], [0.76, 6.857, 7.318], [5.217, 0.581, 7.846], [10.128, 4.132, 5.756], [8.543, 2.496, 6.979], [6.962, 6.324, 7.798], [1.515, 7.2, 5.912], [6.756, 0.891, 5.84], [4.861, 9.972, 8.954], [3.131, 5.258, 10.35], [0.261, 2.049, 10.971], [8.415, 0.836, 12.812], [9.312, 0.175, 5.678], [7.648, 7.904, 14.802], [0.456, 6.046, 12.328], [4.318, 6.386, 10.584], [3.102, 7.544, 6.126], [10.581, 9.194, 12.137], [6.214, 4.656, 11.619], [2.887, 9.704, 12.198], [6.275, 9.474, 9.629], [1.09, 4.564, 12.324], [1.647, 10.146, 9.634], [0.059, 1.69, 9.38], [6.52, 5.557, 9.142], [9.084, 7.855, 15.564], [1.259, 4.335, 5.717], [4.125, 8.691, 8.261], [1.809, 5.668, 9.495], [7.865, 5.227, 6.933], [2.407, 1.551, 5.993], [2.611, 4.707, 11.785], [9.588, 6.442, 13.115], [0.943, 5.465, 8.14], [9.067, 4.085, 7.011], [7.761, 9.157, 8.96], [9.491, 9.344, 16.074], [0.387, 9.993, 7.542], [9.12, 8.827, 11.66], [8.9, 0.997, 14.306], [1.448, 0.438, 5.297], [9.522, 1.466, 11.788], [5.54, 8.785, 13.458], [7.754, 7.709, 8.231], [1.753, 1.46, 11.439], [8.077, 10.421, 7.997], [5.477, 5.182, 10.32], [3.738, 7.726, 16.233], [0.643, 8.482, 5.36], [5.111, 9.277, 5.921], [0.287, 9.986, 5.919], [4.492, 8.036, 6.804], [2.027, 2.975, 5.259], [0.948, 0.635, 8.543], [1.867, 4.512, 7.22], [1.084, 3.921, 13.79], [8.804, 9.73, 22.106], [9.07, 6.134, 20.03], [4.924, 9.723, 23.592], [6.474, 1.33, 17.725], [10.406, 0.899, 19.53], [9.137, 1.026, 17.903], [3.86, 2.672, 19.96], [2.459, 6.155, 18.386], [6.544, 7.714, 17.901], [5.291, 7.949, 19.508], [0.97, 0.969, 23.203], [2.499, 9.713, 18.35], [7.689, 0.981, 21.823], [9.04, 7.953, 18.318], [0.936, 2.587, 16.172], [6.221, 0.976, 23.216], [7.89, 6.266, 18.368], [3.562, 6.214, 22.112], [3.754, 9.7, 19.933], [2.115, 9.716, 23.63], [6.358, 6.154, 19.815], [4.924, 6.218, 23.594], [3.002, 6.277, 16.286], [2.116, 6.214, 23.631], [6.522, 4.529, 17.756], [7.369, 6.23, 23.644], [2.119, 2.715, 23.63], [1.443, 7.949, 18.086], [4.974, 4.474, 21.629], [0.972, 7.967, 23.207], [4.97, 0.971, 21.631], [0.971, 4.467, 23.206], [2.322, 2.643, 17.784], [3.955, 8.08, 17.846], [4.927, 2.726, 23.586], [5.951, 3.403, 14.955], [7.885, 2.781, 18.168], [10.484, 8.003, 19.595], [1.218, 0.701, 17.75], [5.166, 1.086, 19.474], [4.216, 1.126, 13.905], [10.474, 4.426, 19.556], [10.217, 0.981, 21.619], [6.41, 2.782, 19.704], [10.221, 7.975, 21.624], [4.974, 7.966, 21.634], [10.174, 9.73, 23.577], [6.22, 4.476, 23.218], [8.807, 6.23, 22.112], [9.101, 9.828, 19.996], [7.692, 7.978, 21.826], [7.37, 2.728, 23.638], [7.366, 9.728, 23.636], [1.081, 2.673, 19.443], [5.238, 4.423, 19.578], [6.199, 9.787, 19.55], [2.443, 0.966, 21.815], [10.175, 6.224, 23.585], [9.069, 2.696, 19.919], [8.805, 2.731, 22.108], [3.56, 9.717, 22.113], [2.912, 8.937, 15.625], [10.038, 1.046, 15.991], [1.121, 9.757, 19.817], [10.218, 4.478, 21.623], [2.447, 7.965, 21.822], [7.692, 4.483, 21.828], [2.443, 4.466, 21.817], [3.805, 6.328, 19.924], [10.177, 2.726, 23.579], [6.223, 7.974, 23.221], [3.56, 2.718, 22.108], [5.259, 0.027, 12.395], [1.468, 9.076, 13.85], [2.315, 2.176, 14.354], [4.888, 4.807, 16.2], [5.225, 1.376, 15.868], [3.798, 0.935, 17.862], [7.186, 3.735, 13.286], [8.917, 5.131, 13.768], [1.038, 0.481, 14.649], [9.11, 4.5, 18.068], [8.012, 9.829, 12.349], [10.127, 4.474, 15.927], [3.797, 4.461, 18.128], [3.529, 2.908, 16.054], [6.172, 9.817, 15.867], [8.78, 2.785, 16.161], [1.241, 4.609, 17.776], [5.172, 7.304, 15.536], [1.059, 6.15, 19.827], [7.672, 9.695, 17.927]]}, "notes_on_the_results": {"known_limit": "Where our DFT code holds a lanthanide's 4f shell in the core, it uses pslibrary's PAW files with an added f projector. That projector was set by agreement with VASP, so a repeat in VASP isn't wholly independent. "}, "run_times": ["melt and quench of 2 cells with the learned potential PET-MAD, 64 runs (164 atoms): 1,963 to 4,196 s each on 4 vCPUs (AMD EPYC, Intel Xeon).", "r²SCAN relaxation in VASP, 128 runs (164 atoms): 984 to 3,728 s each on 16 vCPUs (AMD EPYC, Intel Xeon).", "HSE06 single point in VASP, 4 runs (164 atoms): 1,331 to 1,927 s each on 16 vCPUs (AMD EPYC, Intel Xeon)."]}